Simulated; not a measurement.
{"formula": "Ti2N2S", "space_group": "P6_3/mmc", "property": "band gap", "method": {"name": "HSE06, without phonons or spin–orbit coupling, but for the values that name the coupling", "program": "dft", "known_error": "In our tests on 27 semiconductors to which it gave under 1 eV, HSE06 missed the measured gap by 0.2 eV on average."}, "notes": ["The change that spin–orbit coupling makes to the gap is from HSE06 made self-consistent with it."], "caution": "The crystal's structure or ground state is in some doubt; see the notes after the results.", "values": {"band_gap_eV": 0.33, "gap_type": "indirect", "valence_top_at": "Γ", "conduction_bottom_at": "K", "least_direct_gap_eV": 1.46, "least_direct_gap_at": "Γ", "band_gap_with_spin_orbit_eV": 0.33, "least_direct_gap_with_spin_orbit_eV": 1.45}, "structure": {"cell": {"a": 3.389, "c": 12.107}, "sites": [["Ti", "4f", "1/3", "2/3", 0.1001], ["N", "4f", "1/3", "2/3", 0.568], ["S", "2b", 0, 0, 0.25]], "relaxed_in": "r²SCAN", "starting_structure": "a calculated one from the Alexandria database"}, "ground_state": {"method": "r²SCAN", "program": "dft", "energy_above_hull_meV_per_atom": 34, "band_gap_eV": 0.0, "magnetic_order": "none"}, "notes_on_the_results": {"notes": ["The remaining notes are on the crystal's structure and ground state.", "Learned potentials relaxed some other structures of this formula and put them higher, and DFT didn't calculate them, so one may still be lower.", "The ground state's bands, in r²SCAN, touch or overlap only slightly, and that functional can close a real gap."]}, "run_times": {"this_property": ["HSE06 single point with band energies (10 atoms, 192 k-points, bands at 2 k-points): 18 s on 16 vCPUs (AMD EPYC).", "HSE06 single point (10 atoms, 192 k-points): 12 s on 16 vCPUs (AMD EPYC).", "r²SCAN+SOC single point with band energies (10 atoms, 300 k-points, with a search for the band edges over many further k-points): 8 s on 16 vCPUs (AMD EPYC).", "HSE06+SOC single point with band energies (10 atoms, 192 k-points, bands at 1 k-point): 98 s on 16 vCPUs (AMD EPYC).", "Together these used 36 vCPU-minutes."]}}